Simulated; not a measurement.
{"series": "ZnF* → Zn* + F*, on the clean faces of conductors", "what_changes": "the face", "about": "These values are gathered from the members' own records, and the series may have further members that aren't given here. A pair of members is compared in the methods that have both. The methods disagree on it if two put it in opposite orders, each by more than any stated margin, and it's otherwise too close to tell if one is within that margin. Signs are counted likewise. A percentage is null where the mean size is within the margin. Agreement between methods doesn't show that they're right.", "quantities": [{"quantity": "the reaction's energy, in eV", "methods_and_checks": ["Plane-wave PAW DFT. rev-vdW-DF2 made the structures and vibrations, from starts that learned potentials proposed, and r²SCAN+rVV10, optB88-vdW and RPBE are single points on those structures. optB88-vdW is close kin to rev-vdW-DF2, so their agreement shows little, and RPBE has no dispersion, so it binds large fragments too weakly. A star marks what is adsorbed. Each fragment is alone in its cell on a clean face, where a film that grows is crowded and rough. Energies are electronic, with no zero-point energy unless they say so. Against 9 binding energies of H, O and small molecules on Ru, Rh and Ir, derived from measurements, the mean absolute error was 0.33 eV (29% of the mean size) in rev-vdW-DF2, 0.49 (43%) in r²SCAN+rVV10, 0.33 (29%) in optB88-vdW and 0.29 (25%) in RPBE. In rev-vdW-DF2, all of them were too strong. RPBE's error is mostly that of NH₃ and two alkanes, which it binds too weakly or not at all. In rev-vdW-DF2, 7 differences between them of over 0.2 eV (0.61 on average) were 25% off, and 100% had the right sign. So rev-vdW-DF2 missed our pass mark (0.2 eV and 25%, with differences under 50% off and 85% right in sign). Trends between faces are barely tested. No measured case had a halogen, a precursor or a large ligand, or was on Mo or a compound. In all 26 whole reactions that were checked against tabulated enthalpies (of metal halides, carbonyls and RuO₄), all four methods put the way from the gaseous precursor to the film too far uphill, by a mean 1.6 to 1.9 eV a molecule (47% to 57% of the mean size). Their spread doesn't show this error, and how it's shared among the steps is unknown."], "members": [{"member": "Ir(111)", "rev-vdW-DF2": 0.74, "r²SCAN+rVV10": 0.79, "optB88-vdW": 0.74, "RPBE": 0.99}, {"member": "Mo(110)", "rev-vdW-DF2": -0.32, "r²SCAN+rVV10": -0.38, "optB88-vdW": -0.31, "RPBE": -0.25}, {"member": "Pt(111)", "rev-vdW-DF2": 1.16, "r²SCAN+rVV10": 1.2, "optB88-vdW": 1.18, "RPBE": 1.4}, {"member": "Rh(111)", "rev-vdW-DF2": 0.58, "r²SCAN+rVV10": 0.55, "optB88-vdW": 0.57, "RPBE": 0.92}, {"member": "Ru(0001)", "rev-vdW-DF2": 0.11, "r²SCAN+rVV10": 0.11, "optB88-vdW": 0.12, "RPBE": 0.46}, {"member": "W(110)", "rev-vdW-DF2": -0.27, "r²SCAN+rVV10": -0.28, "optB88-vdW": -0.25, "RPBE": -0.2}], "agreement": {"margin": 0.05, "all methods but RPBE": {"on_each_member's_sign": {"agree": 6, "disagree": 0}, "on_each_pair's_order": {"agree": 14, "disagree": 0, "too_close_to_tell": 1}}, "all methods": {"on_each_member's_sign": {"agree": 6, "disagree": 0}, "on_each_pair's_order": {"agree": 14, "disagree": 0, "too_close_to_tell": 1}}, "r²SCAN+rVV10 against rev-vdW-DF2": {"on_each_member's_sign": {"agree": 6, "disagree": 0}, "on_each_pair's_order": {"agree": 14, "disagree": 0, "too_close_to_tell": 1}, "mean_difference": -0.00167, "mean_absolute_difference_as_percent_of_the_mean_size": 6.0, "mean_absolute_difference_in_changes_between_members_as_percent_of_their_mean_size": 7.1}, "optB88-vdW against rev-vdW-DF2": {"on_each_member's_sign": {"agree": 6, "disagree": 0}, "on_each_pair's_order": {"agree": 14, "disagree": 0, "too_close_to_tell": 1}, "mean_difference": 0.00833, "mean_absolute_difference_as_percent_of_the_mean_size": 2.2, "mean_absolute_difference_in_changes_between_members_as_percent_of_their_mean_size": 1.9}, "RPBE against rev-vdW-DF2": {"on_each_member's_sign": {"agree": 6, "disagree": 0}, "on_each_pair's_order": {"agree": 14, "disagree": 0, "too_close_to_tell": 1}, "mean_difference": 0.22, "mean_absolute_difference_as_percent_of_the_mean_size": 41.5, "mean_absolute_difference_in_changes_between_members_as_percent_of_their_mean_size": 20.4}}}, {"quantity": "the barrier, as the rise from the reactants to the highest of them, the top and the products, in eV", "methods_and_checks": ["Plane-wave PAW DFT. rev-vdW-DF2 made the structures and vibrations, from starts that learned potentials proposed, and r²SCAN+rVV10, optB88-vdW and RPBE are single points on those structures. optB88-vdW is close kin to rev-vdW-DF2, so their agreement shows little, and RPBE has no dispersion, so it binds large fragments too weakly. A star marks what is adsorbed. Each fragment is alone in its cell on a clean face, where a film that grows is crowded and rough. Energies are electronic, with no zero-point energy unless they say so. Against 15 barriers of small molecules on Ru, Rh, Ir and NiAl, derived from measurements (three are those of functionals that match molecular beams, one of them RPBE), the mean absolute error was 0.41 eV (46% of the mean size) in rev-vdW-DF2, 0.50 (55%) in r²SCAN+rVV10, 0.35 (39%) in optB88-vdW and 0.16 (18%) in RPBE. On average rev-vdW-DF2 put the 7 from the gas 0.56 eV (77%) too low, the 5 splittings on the surface 0.29 eV (31%) too low and the 3 recombinations 0.28 eV (22%) too high. In rev-vdW-DF2, 29 differences between them of over 0.2 eV (0.87 on average) were 58% off, and 86% had the right sign. So rev-vdW-DF2 missed our pass mark (0.2 eV and 25%, with differences under 50% off and 85% right in sign). RPBE met it. Trends between faces are barely tested. No measured case had a halogen, a precursor or a large ligand, or was on Mo or a silicide. In all 26 whole reactions that were checked against tabulated enthalpies (of metal halides, carbonyls and RuO₄), all four methods put the way from the gaseous precursor to the film too far uphill, by a mean 1.6 to 1.9 eV a molecule (47% to 57% of the mean size). Their spread doesn't show this error, and how it's shared among the steps is unknown."], "members": [{"member": "Ir(111)", "rev-vdW-DF2": 0.79, "r²SCAN+rVV10": 0.88, "optB88-vdW": 0.79, "RPBE": 1.03}, {"member": "Mo(110)", "note": "The saddle's mode hardly changes the reacting Zn–F distance, so it's mainly another motion, such as a turn, a slide or an approach to the slab.", "rev-vdW-DF2": 0.04, "r²SCAN+rVV10": 0.05, "optB88-vdW": 0.04, "RPBE": 0.05}, {"member": "Pt(111)", "rev-vdW-DF2": 1.24, "r²SCAN+rVV10": 1.33, "optB88-vdW": 1.24, "RPBE": 1.47}, {"member": "Rh(111)", "rev-vdW-DF2": 0.68, "r²SCAN+rVV10": 0.73, "optB88-vdW": 0.67, "RPBE": 0.94}, {"member": "Ru(0001)", "rev-vdW-DF2": 0.34, "r²SCAN+rVV10": 0.39, "optB88-vdW": 0.33, "RPBE": 0.66}, {"member": "W(110)", "rev-vdW-DF2": 0.04, "r²SCAN+rVV10": 0.18, "optB88-vdW": 0.02, "RPBE": 0.02}], "agreement": {"margin": 0.05, "all methods but RPBE": {"on_each_member's_sign": {"agree": 4, "disagree": 0, "too_close_to_tell": 2}, "on_each_pair's_order": {"agree": 14, "disagree": 0, "too_close_to_tell": 1}}, "all methods": {"on_each_member's_sign": {"agree": 4, "disagree": 0, "too_close_to_tell": 2}, "on_each_pair's_order": {"agree": 14, "disagree": 0, "too_close_to_tell": 1}}, "r²SCAN+rVV10 against rev-vdW-DF2": {"on_each_member's_sign": {"agree": 4, "disagree": 0, "too_close_to_tell": 2}, "on_each_pair's_order": {"agree": 14, "disagree": 0, "too_close_to_tell": 1}, "mean_difference": 0.0717, "mean_absolute_difference_as_percent_of_the_mean_size": 13.7, "mean_absolute_difference_in_changes_between_members_as_percent_of_their_mean_size": 9.4}, "optB88-vdW against rev-vdW-DF2": {"on_each_member's_sign": {"agree": 4, "disagree": 0, "too_close_to_tell": 2}, "on_each_pair's_order": {"agree": 14, "disagree": 0, "too_close_to_tell": 1}, "mean_difference": -0.00667, "mean_absolute_difference_as_percent_of_the_mean_size": 1.3, "mean_absolute_difference_in_changes_between_members_as_percent_of_their_mean_size": 1.6}, "RPBE against rev-vdW-DF2": {"on_each_member's_sign": {"agree": 4, "disagree": 0, "too_close_to_tell": 2}, "on_each_pair's_order": {"agree": 14, "disagree": 0, "too_close_to_tell": 1}, "mean_difference": 0.173, "mean_absolute_difference_as_percent_of_the_mean_size": 34.5, "mean_absolute_difference_in_changes_between_members_as_percent_of_their_mean_size": 28.6}}}]}